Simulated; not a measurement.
{"formula": "PbCl2", "space_group": "Pnma", "property": "surface energy and band edges", "of": {"face": "(1 0 0)", "termination": "Cl, with Pb at 0.90 Å and Cl at 2.55 Å beneath it as cut"}, "method": {"name": "r²SCAN+rVV10 on a slab, with HSE06 for the band edges that are marked so", "program": "dft", "known_error": "In our tests on ten faces, ionisation energies were on average 0.4 eV off in HSE06 and 0.8 in r²SCAN, and up to 1.1 and 1.7 too low (MgO), and seven faces' affinities 0.3 and 0.4 eV off on average, and up to 0.9 and 1.2; the surface energy is untested."}, "notes": ["The band edges are the crystal's own, and leave out the face's states in the gap.", "The cut isn't flat, but goes round some atoms.", "The cut breaks 14.7 Pb–Cl (3.06 Å) bonds per nm², for the two new faces together.", "The slab is bare and stoichiometric. A learned potential (PET-OMat) chose its cut and starting positions, from which r²SCAN+rVV10 relaxed it, with its middle held. A reconstruction may have been missed.", "The remaining notes are on the crystal's structure and ground state.", "Without spin–orbit coupling, the gap in r²SCAN+rVV10 of a halide of Tl or Pb is typically about 10% too narrow.", "With spin–orbit coupling a gap in r²SCAN+rVV10 is usually too narrow, so it needn't be nearer the real one than the gap without."], "values": {"surface_energy_J_per_m2": 0.41, "ionisation_energy_eV": 7.59, "electron_affinity_eV": 3.33, "ionisation_energy_hse06_eV": 7.97, "electron_affinity_hse06_eV": 3.16, "gap_at_face_eV": 3.7, "filled_surface_states_above_valence_top_eV": 0.16, "empty_surface_states_below_conduction_bottom_eV": 0.4, "tensile_surface_stress_averaged_over_directions_N_per_m": 0.8, "outer_atoms_move_out_from_slab_middle_A": {"Cl": 0.27}}, "structure": {"cell": {"a": 7.564, "b": 4.52, "c": 9.05}, "sites": [["Pb", "4c", 0.2382, 0.25, 0.0966], ["Cl", "4c", 0.0207, 0.25, 0.8382], ["Cl", "4c", 0.1422, 0.25, 0.4247]], "relaxed_in": "r²SCAN+rVV10", "starting_structure": "a measured one from the Crystallography Open Database", "slab": {"atoms": 36, "thickness_A": 22.7, "surface_cell": {"a": 4.52, "b": 9.05, "gamma": 90.0}}}, "ground_state": {"method": "r²SCAN+rVV10", "program": "dft", "energy_above_hull_meV_per_atom": 0, "magnetic_order": "none"}, "notes_on_the_results": {"notes": ["The values leave out spin–orbit coupling, which takes the crystal's gap from 4.25 to 3.55 eV, and can move both band edges.", "Another cut of this face gives 0.43 J/m²."]}, "run_times": {"this_property": ["The learned potential PET-OMat, first guess at the structure, which DFT may not use (12 atoms): 10 s on 4 vCPUs (Intel Xeon).", "The learned potential PET-OMat, screening and relaxations of candidate slabs, 3 runs (at most 128 atoms): from 39 s (1 face) to 4.3 min (13 faces) on 16 vCPUs (AMD EPYC), summing to 5.9 min.", "r²SCAN+rVV10 relaxation in a fixed cell, 8 runs (cell with vacuum): from 14 s (24 atoms, 8 k-points, 6 steps) to 37 s (36 atoms, 8 k-points, 6 steps) on 16 vCPUs (Intel Xeon), summing to 2.6 min.", "r²SCAN+rVV10 single point, 9 runs: from 7 s (12 atoms, 45 k-points) to 29 s (24 atoms, 15 k-points, cell with vacuum) on 4 vCPUs (Intel Xeon), summing to 2.6 min.", "r²SCAN+rVV10 single point, 6 runs (cell with vacuum): from 10 s to 12 s (both of those: 36 atoms, 15 k-points) on 16 vCPUs, summing to 64 s.", "r²SCAN+rVV10 single point with band energies, 4 runs (36 atoms, cell with vacuum): from 19 s (15 k-points, bands at 18 k-points) to 50 s (15 k-points, bands at 22 k-points) on 16 vCPUs (Intel Xeon), summing to 2.5 min.", "r²SCAN+rVV10 single point with band energies, 2 runs (12 atoms, bands at 1 k-point): 5 s (16 k-points) and 5 s (45 k-points) on 4 vCPUs (Intel Xeon).", "HSE06 single point with band energies (12 atoms, 16 k-points, bands at 6 k-points): 14 s on 16 vCPUs (Intel Xeon).", "HSE06 single point, 4 runs (24 atoms, 6 k-points, cell with vacuum): 26 to 54 s each on 16 vCPUs (Intel Xeon), summing to 2.3 min.", "Together these used 4.1 vCPU-hours.", "These runs were for 4 cuts of its faces together."]}}